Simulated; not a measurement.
{"formula": "Ba2DyNbO6", "space_group": "Fm-3m", "property": "electric field gradients and quadrupole couplings", "method": {"name": "r²SCAN", "program": "our DFT code", "known_error": "In our tests on 74 crystals, 83 quadrupole couplings of various elements lay typically 10% from the measured ones, and within 25% four times in five, though small ones can be far off."}, "notes": ["The gradients are for atoms at rest. Vzz is the tensor's principal value of largest size. A coupling is the size of eQVzz/h, for the isotope's tabulated quadrupole moment Q (Stone, IAEA, INDC(NDS)-0833, 2021).", "Any hyperfine field from the 4f moments of Dy is left out.", "The remaining notes are on the crystal's structure and ground state.", "Dy is calculated as trivalent, with its 4f electrons held in the core, so their moment and levels are left out. Its PAW file is pslibrary's, regenerated with an added f projector that was set by agreement with VASP.", "The gap in r²SCAN is usually too narrow, but the 4f levels that are left out, above all Pr's and Tb's, can really lie inside a wide gap, and make the real one narrower still."], "structure": {"cell": {"a": 8.461}, "sites": [["Ba", "8c", 0.25, 0.25, 0.25], ["Dy", "4a", 0, 0, 0], ["Nb", "4b", 0.5, 0.5, 0.5], ["O", "24e", 0.2642, 0, 0]], "relaxed_in": "r²SCAN", "starting_structure": "a calculated one from the Materials Project"}, "values": {"sites": {"Ba": {"Vzz_1e21_V_per_m2": 0.0}, "Dy": {"Vzz_1e21_V_per_m2": 0.0}, "Nb": {"Vzz_1e21_V_per_m2": 0.0}, "O": {"Vzz_1e21_V_per_m2": -1.27, "asymmetry": 0.0, "Vzz_axis": "along ⟨100⟩ (towards a neighbouring Nb)", "isotope": "17O", "quadrupole_coupling_size_MHz": 0.786, "highest_NQR_line_MHz": 0.236}}}, "ground_state": {"method": "r²SCAN", "program": "our DFT code", "energy_above_hull_meV_per_atom": 0, "magnetic_order_without_4f_moments": "none"}, "notes_on_the_results": {"notes": ["Among the atoms of O, Vzz lies along 3 different directions.", "By Löwdin's projections, O's p orbital along the axis of Vzz holds 1.66 electrons, and the two across it 1.66 each on average. These counts move charge from anions to cations, so they compare only between sites with like neighbours, and to about 0.03 electron. In our tests an imbalance of under 0.2 electron followed the gradient poorly."]}, "run_times": {"this_property": ["Our DFT code, r²SCAN single point with electric field gradients (10 atoms, 7×7×7 k-mesh): 7 s on 4 vCPUs (AMD EPYC).", "Our DFT code, r²SCAN single point (10 atoms, 7×7×7 k-mesh): 8 s on 4 vCPUs (AMD EPYC).", "Together these used 60 vCPU-seconds."]}}